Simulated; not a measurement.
{"formula": "BaFe2(P2O7)2", "space_group": "C2/c", "property": "dielectric response", "method": {"name": "r²SCAN+U (U = 2.5 eV on Fe) finite displacements for the vibrations and the Born charges, by forces and Berry phases, and HSE06 perturbation theory for the electronic permittivity, at 0 K, in its magnetic order", "program": "dft", "known_error": "In our tests of this method on magnetic insulators in which HSE06 gave a value, most of them with a U, the electronic permittivity was typically 5% from the measured one (12 crystals, whose mean errors reached 10%), and the static one typically 7% (15, many measured at room temperature, whose mean errors reached 21%)."}, "notes": ["Perturbation theory here doesn't take r²SCAN with spin, so the electronic permittivity is HSE06's, on the same structure.", "The indices and the reflectance, at normal incidence, hold well below the gap and above the vibrations, and the polarisability is by Clausius and Mossotti's relation. A single permittivity is a mean over directions, and the single index and the reflectance follow from the mean electronic permittivity. The principal indices are listed lowest first, and the birefringence is their spread.", "Tensors have x along a and y in the plane of a and b, and a Born tensor is that of the atom at its site's listed position, with a row for each direction of the field. An element's sites are numbered in the structure's order.", "The listed frequencies are harmonic, at Γ and transverse, with each degenerate set given once. Stability away from Γ wasn't calculated.", "The remaining notes are on the crystal's structure and ground state.", "A real form can lie above another if it is made at high pressure or temperature. DFT can also misrank two forms, as r²SCAN puts rutile above anatase, and hcp Co above bcc.", "In our tests on oxides, the gap in r²SCAN with a U missed measured ones by 0.5 eV on average, and was about as often too wide as too narrow.", "r²SCAN+U can choose the wrong magnetic order, or give one to a crystal that really has none."], "caution": "The crystal's structure or ground state is in some doubt; see the notes after the results.", "values": {"static_permittivity": 11.1, "electronic_permittivity": 3.07, "ionic_permittivity": 8.02, "refractive_index": 1.75, "principal_refractive_indices": [1.74, 1.747, 1.769], "birefringence": 0.029, "reflectance_below_the_gap": 0.075, "electronic_polarisability_Å3_per_formula_unit": 25.7, "static_permittivity_tensor": [[9.64, 0, -1.71], [0, 9.41, 0], [-1.71, 0, 14.2]], "electronic_permittivity_tensor": [[3.1, 0, -0.04], [0, 3.03, 0], [-0.04, 0, 3.08]], "born_charges_e": [{"site": "Ba", "mean": 2.74, "tensor": [[2.9, -0.06, 0.12], [-0.02, 2.91, -0.1], [0.01, -0.04, 2.4]]}, {"site": "Fe1", "mean": 4.15, "tensor": [[4.37, 0.33, 0.19], [0.09, 4.32, -0.6], [-0.26, 0.48, 3.78]]}, {"site": "Fe2", "mean": 3.86, "tensor": [[3.72, 0, -0.63], [0, 3.48, 0], [-0.09, 0, 4.38]]}, {"site": "P1", "mean": 3.93, "tensor": [[3.46, 0.04, 0.23], [0.64, 4.22, -0.48], [-0.26, 0.56, 4.1]]}, {"site": "P2", "mean": 3.92, "tensor": [[4.47, -0.03, -0.2], [0.2, 3.09, -0.11], [0.32, -0.07, 4.2]]}, {"site": "O1", "mean": -1.98, "tensor": [[-1.34, -0.33, -0.07], [-0.43, -3.39, -0.1], [0.03, -0.26, -1.22]]}, {"site": "O2", "mean": -1.84, "tensor": [[-1.72, -0.32, 0.2], [-0.23, -2.05, 0.56], [0.33, 0.93, -1.75]]}, {"site": "O3", "mean": -1.85, "tensor": [[-1.04, -0.01, 0.15], [-0.05, -1.58, 0.98], [0.22, 0.67, -2.92]]}, {"site": "O4", "mean": -1.92, "tensor": [[-1.74, -0.12, -0.8], [-0.21, -1.23, 0.1], [-0.86, 0.12, -2.78]]}, {"site": "O5", "mean": -1.95, "tensor": [[-2.66, -0.15, 1.13], [-0.23, -1.25, 0.34], [0.96, 0.36, -1.95]]}, {"site": "O6", "mean": -1.81, "tensor": [[-2.77, -0.54, 0.3], [-0.35, -1.43, -0.04], [0.27, -0.01, -1.22]]}, {"site": "O7", "mean": -1.87, "tensor": [[-2.17, -0.72, -0.8], [-0.77, -1.72, -0.37], [-0.84, -0.53, -1.72]]}], "infrared_active_frequencies_cm-1": [35, 47, 77, 80, 89, 99, 110, 116, 131, 135, 143, 161, 162, 175, 197, 207, 207, 215, 219, 225, 234, 237, 248, 252, 261, 267, 281, 285, 296, 323, 334, 353, 360, 371, 394, 400, 412, 416, 488, 502, 503, 518, 526, 531, 562, 579, 579, 581, 612, 614, 747, 757, 929, 935, 1012, 1020, 1046, 1057, 1070, 1073, 1097, 1102, 1114, 1116, 1136, 1213], "permittivity_that_each_adds": [2.09, 0.19, 0.04, 0.04, 0.45, 0.09, 0.05, 0.19, 0.05, 0.02, 0.07, 0.01, 0.08, 0.02, 0.29, 0.05, 0.28, 0.04, 0.04, 0.08, 0.01, 0.22, 0.19, 0.07, 0.02, 0.39, 0.56, 0.56, 0.33, 0.0, 0.12, 0.0, 0.0, 0.05, 0.0, 0.04, 0.0, 0.03, 0.05, 0.1, 0.04, 0.01, 0.09, 0.02, 0.02, 0.03, 0.0, 0.08, 0.01, 0.0, 0.03, 0.0, 0.15, 0.04, 0.02, 0.03, 0.06, 0.02, 0.03, 0.06, 0.07, 0.05, 0.09, 0.14, 0.0, 0.0], "other_optical_frequencies_cm-1": [89, 104, 108, 119, 139, 140, 143, 150, 174, 180, 196, 201, 218, 219, 235, 238, 254, 265, 287, 299, 303, 340, 344, 379, 388, 391, 401, 408, 418, 485, 491, 497, 515, 525, 527, 555, 569, 584, 598, 601, 611, 751, 766, 928, 934, 1012, 1014, 1055, 1057, 1073, 1075, 1099, 1105, 1106, 1123, 1215, 1239], "highest_polar_longitudinal_frequency_cm-1": 1244}, "structure": {"cell": {"a": 10.64, "b": 10.485, "c": 9.71, "beta": 103.21}, "sites": [["Ba", "4c", 0.25, 0.25, 0], ["Fe", "4a", 0, 0, 0], ["Fe", "4e", 0, 0.4506, 0.25], ["P", "8f", 0.0596, 0.3096, 0.5571], ["P", "8f", 0.2194, 0.0436, 0.2992], ["O", "8f", 0.0217, 0.1739, 0.5848], ["O", "8f", 0.0336, 0.4014, 0.8941], ["O", "8f", 0.0654, 0.3304, 0.4051], ["O", "8f", 0.1261, 0.0821, 0.1631], ["O", "8f", 0.1556, 0.0078, 0.4176], ["O", "8f", 0.1821, 0.4421, 0.2146], ["O", "8f", 0.1999, 0.3262, 0.6589]], "relaxed_in": "r²SCAN+U (U = 2.5 eV on Fe)", "starting_structure": "a measured one from the Crystallography Open Database"}, "ground_state": {"method": "r²SCAN+U", "program": "dft", "energy_above_hull_meV_per_atom": 8, "magnetic_order": "ferrimagnetic"}, "notes_on_the_results": {"notes": ["Of the 8.02 that the ions add to the mean permittivity, 2.09 comes from the vibration at 35 cm⁻¹ (kinetic energy 76% Ba and 13% O). The polar vibrations' mean frequency, weighted by what each adds and taken over inverse squares, is 63 cm⁻¹.", "The lowest optical vibration's kinetic energy is 76% Ba and 13% O, and the highest one's 62% O and 38% P.", "The structure's symmetry forbids piezoelectricity.", "For comparison, the crystal was relaxed again and calculated wholly in PBEsol, with a U of 3.5 eV on Fe. Its volume there is 0.3% larger. Its gap on the k-mesh is then 2.05 eV. That gives a mean electronic permittivity of 3.63 and a static one of 14.5, with the lowest vibration at 26 cm⁻¹. That relaxation, and any run in PBEsol with phonons or Berry phases, count in this record's times, but not in its values.", "The remaining notes are on the crystal's structure and ground state.", "The crystal lies 8 meV per atom above another structure of this formula, a measured one (COD 1562446) in space group P-1.", "Its opposed Fe moments are equal, as in an antiferromagnet, and it counts as ferrimagnetic only because no symmetry relates their sites."]}, "run_times": {"this_property": ["r²SCAN+U finite-difference Γ-point phonons with their ground state (42 atoms, 32 k-points, spin-polarised): 28 min on 16 vCPUs (AMD EPYC).", "r²SCAN+U single point with Berry-phase polarisation, 64 runs (42 atoms, 48 k-points, spin-polarised): 20 to 68 s each on 16 vCPUs, summing to 57 min.", "HSE06 single point (42 atoms, 12 k-points, spin-polarised): 65 s on 16 vCPUs (AMD EPYC).", "HSE06 DFPT permittivity and Born charges with their ground state (42 atoms, 12 k-points, further k-points of its own for the field's response, spin-polarised): 11 min on 32 vCPUs (AMD EPYC).", "PBEsol+U single point (42 atoms, 18 k-points, spin-polarised): 36 s on 4 vCPUs (AMD EPYC).", "PBEsol+U single point (42 atoms, 75 k-points, spin-polarised): 33 s on 16 vCPUs (Intel Xeon).", "PBEsol+U relaxation (42 atoms, 18 k-points, spin-polarised, 7 steps): 25 s on 16 vCPUs (AMD EPYC).", "PBEsol+U single point with band energies, 3 runs (42 atoms, 75 k-points, spin-polarised): from 45 s (bands at 17 k-points) to 56 s (bands at 41 k-points) on 16 vCPUs (AMD EPYC), summing to 2.6 min.", "PBEsol+U DFPT Γ-point phonons, permittivity and Born charges with their ground state (42 atoms, 32 k-points, further k-points of its own for the field's response, spin-polarised): 6.9 min on 16 vCPUs (AMD EPYC).", "Together these used 32 vCPU-hours."]}}